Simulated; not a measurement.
{"formula": "Ba6As3P", "space_group": "P2_1/c", "property": "vacancy", "of": {"defect": "Ba vacancy", "charge": 0}, "method": {"name": "r²SCAN+rVV10 supercell, relaxed in a fixed cell", "program": "dft", "known_error": "In 25 pure metals the vacancy's energy was 0.3 eV from the measured one on average and up to 1.1 eV off, and five vacancies other than O's in compounds with a gap were 0.2 to 1.1 eV too low; no alloy or metallic compound was checked, and of magnetic compounds only two oxides, whose O vacancies were 0.3 and 0.9 eV too high."}, "notes": ["Only the neutral defect was calculated, though in a crystal with a gap a charged one may cost less.", "An element's sites are numbered in the order in which the structure lists them."], "caution": "The crystal's structure or ground state is in some doubt; see the notes after the results.", "structure": {"cell": {"a": 8.101, "b": 8.629, "c": 13.994, "beta": 125.21}, "sites": [["Ba", "4e", 0.1012, 0.0836, 0.2528], ["Ba", "4e", 0.2619, 0.6833, 0.0746], ["Ba", "4e", 0.3931, 0.1871, 0.074], ["As", "2a", 0, 0, 0], ["As", "4e", 0.2775, 0.077, 0.7508], ["P", "2d", 0.5, 0, 0.5]], "relaxed_in": "r²SCAN+rVV10", "starting_structure": "a calculated one from the Alexandria database"}, "values": {"formation_energy_with_its_atom_put_in_its_element_eV": null, "element_as": null, "change_of_net_moment_muB": null}, "ground_state": {"method": "r²SCAN+rVV10", "program": "dft", "energy_above_hull_meV_per_atom": 61, "magnetic_order": "none"}, "notes_on_the_results": {"notes": ["Its energy isn't settled. Of the 43 atoms over 5.7 Å away, it moves 19 by more than the 0.5 Å that is allowed. The largest such move is Ba's 0.99 Å, so the supercell may be too small for it, or the crystal unstable. The crystal itself has a lower form, into which the defect lets it relax. With the atom put back, the supercell of 60 atoms relaxes to 10 meV per atom under the crystal, or 0.57 eV in all. There Ba has moved furthest, by 0.67 Å, and to within 0.1 Å the space group is Pc. In a supercell of 60 atoms that repeats every 11.8 Å, the calculation gave 3.02 eV for the vacancy on Ba2, against bcc Ba (space group Im-3m). The vacancy is set against the supercell relaxed without it, which lies 0.57 eV under the undistorted crystal. A lone vacancy's energy in this crystal may be very different, so nothing here counts as a value. A learned potential (PET-OMat) finds the crystal itself ready to distort, as DFT does, so DFT started from the undistorted crystal. There was no general search for other minima, and one may be lower. Eight further starting structures for DFT had a new bond between two of the vacancy's anions. Those gave no clearly lower form.", "The remaining notes are on the crystal's structure and ground state.", "At its size, the gap in r²SCAN+rVV10 is typically 20 to 40% too narrow, by our tests, and can be under half the real one."]}, "run_times": {"this_property": ["The learned potential PET-OMat, relaxations of a supercell with a vacancy (59 atoms, 3 defect positions): 76 s on 16 vCPUs (AMD EPYC).", "r²SCAN+rVV10 relaxation in a fixed cell, 13 runs (6 k-points): from 53 s (60 atoms, 9 steps) to 4.5 min (59 atoms, 14 steps) on 16 vCPUs, summing to 28 min.", "r²SCAN+rVV10 single point, 27 runs: from 22 s (20 atoms, 72 k-points) to 2.2 min (59 atoms, 6 k-points, spin-polarised) on 16 vCPUs, summing to 29 min.", "r²SCAN+rVV10 single point (20 atoms, 18 k-points): 31 s on 4 vCPUs (Intel Xeon).", "Together these used 16 vCPU-hours.", "Its runs, timed or not, include those on the perfect crystal, but not any shared ones behind its element's energy."]}}